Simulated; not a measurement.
{"formula": "KSrNpCl6", "space_group": "P-31c", "property": "magnetic ground state among collinear orders", "method": {"name": "r²SCAN+U (U = 1 eV on Np)", "program": "dft", "known_error": "Our tests don't give its error for the magnetic order of a compound of Np or Pu, and it can choose the wrong order, or give one to a crystal that really has none."}, "notes": ["The moments are spins alone, and a site's is that within a sphere whose radius is about 0.4 of its atom's shortest bond.", "The values with spin–orbit coupling rest on a further run, with no atom moved and the spins started along c. All the others leave it out. A small change in an actinide's spin doesn't show that the coupling matters little.", "The moments on neptunium are the spins alone, without the orbital moment, which opposes the spin and is usually as large or larger. The real moments on neptunium, and their order, may be quite different, or they may vanish.", "This is the lowest state found from six collinear starts.", "With spin–orbit coupling a gap in r²SCAN+U is usually too narrow, so it needn't be nearer the real one than the gap without."], "caution": "Some of these results are doubtful; see the notes after them.", "values": {"magnetic_order": "ferromagnetic", "kind_of_order_is_decided_in_this_method": false, "net_moment_μB_per_formula_unit": 4.0, "magnetisation_T": 0.15, "site_moments_μB": {"Np": 3.7}, "with_spin_orbit": {"sizes_of_spin_moments_μB": {"Np": 3.58}, "net_spin_moment_μB_per_formula_unit": 3.88}, "without_it_on_the_same_k_points": {"sizes_of_spin_moments_μB": {"Np": 3.7}, "net_spin_moment_μB_per_formula_unit": 4.0}}, "structure": {"cell": {"a": 7.483, "c": 12.737}, "sites": [["K", "2b", 0, 0, 0], ["Sr", "2c", "1/3", "2/3", 0.25], ["Np", "2d", "2/3", "1/3", 0.25], ["Cl", "12i", 0.0131, 0.365, 0.633]], "relaxed_in": "r²SCAN+U (U = 1 eV on Np)", "starting_structure": "a calculated one from the Alexandria database"}, "ground_state": {"method": "r²SCAN+U", "program": "dft", "energy_above_hull_meV_per_atom": 63}, "notes_on_the_results": {"notes": ["The magnetic order is undecided, since the lowest states are too close to rank with confidence. One of them has opposed spins and no net moment, and the values are for another. The spins lie 7.5 Å or more apart and hardly couple, so they would be paramagnetic at all but the lowest temperatures.", "The electrons with a U may settle in several states, and this is the lowest that a search found in this cell."]}}